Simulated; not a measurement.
{"formula": "PtSbAs", "space_group": "P2_13", "property": "electronic permittivity and Born charges", "method": {"name": "HSE06 perturbation theory, with the ions held, on the structure from r²SCAN", "program": "dft", "known_error": "In our tests of HSE06 on 19 crystals without moments, the electronic permittivity was typically 2% from the measured one, and at worst 35% too low."}, "notes": ["The structure's stability wasn't tested in HSE06.", "The values leave out spin–orbit coupling."], "caution": "Some of these results are doubtful; see the notes after them.", "structure": {"cell": {"a": 6.26}, "sites": [["Pt", "4a", 0.0088, 0.0088, 0.0088], ["Sb", "4a", 0.3801, 0.3801, 0.3801], ["As", "4a", 0.621, 0.621, 0.621]], "relaxed_in": "r²SCAN", "starting_structure": "a guess, made by putting other elements into another crystal's structure, and relaxing or resizing it with learned potentials"}, "values": {"electronic_permittivity": null, "refractive_index": null, "principal_refractive_indices": null, "birefringence": null, "reflectance_below_the_gap": null, "electronic_polarisability_Å3_per_formula_unit": null, "electronic_permittivity_tensor": null, "born_charges_e": null}, "ground_state": {"method": "r²SCAN", "program": "dft", "energy_above_hull_meV_per_atom": 19, "magnetic_order": "none"}, "notes_on_the_results": {"notes": ["Those differ slightly, which adds to the error of any difference between the runs, and can by itself fail a check.", "The numbers that follow are only as calculated, and are too unsure to count as results. The response to a field didn't converge with the k-points of our usual mesh, and no finer one was run.", "Electronic permittivity ε∞, with the ions held: 21.99. Well below the gap and above the vibrations, the mean gives a refractive index of 4.689.", "Born charges in e, as means over directions: Pt −4.09 (principal values −5.55, −3.36 and −3.36), Sb +2.76 (principal values +2.51, +2.51 and +3.26), As +1.33 (principal values +0.99, +0.99 and +2.01).", "Where the gap without exact exchange is narrow or closed, as it is here, HSE06's electronic permittivity can be far off.", "The remaining notes are on the crystal's structure and ground state.", "Without spin–orbit coupling, a narrow gap in r²SCAN of a compound of Sb, Te, Hg or Tl can be too wide as well as too narrow."]}, "run_times": {"this_property": ["HSE06 single point (12 atoms, 32 k-points): 11 s on 16 vCPUs (AMD EPYC).", "HSE06 DFPT permittivity and Born charges with their ground state (12 atoms, 32 k-points): 7.3 min on 16 vCPUs (Intel Xeon).", "r²SCAN DFPT permittivity and Born charges with their ground state (12 atoms, 32 k-points): 93 s on 4 vCPUs (AMD EPYC).", "r²SCAN DFPT permittivity and Born charges with their ground state (12 atoms, 250 k-points, 1,458-point k-mesh for the density and further k-points of its own for the field's response): 90 s on 16 vCPUs (AMD EPYC).", "Together these used 2.5 vCPU-hours."]}}